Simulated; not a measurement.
{"title": "Selective deposition: the packing of a layer of toluidine [p-toluidine] on bare Cu(111)", "series": [{"series": "Selective deposition: a layer of toluidine [p-toluidine] on each surface", "what_changes": "the surface"}, {"series": "Selective deposition: a layer of each inhibitor on bare Cu(111)", "what_changes": "the inhibitor"}], "layer": "a layer of C₇H₈N from toluidine, held by N–Cu bonds", "equation": "toluidine → C₇H₈N* + ½ H₂", "notation": "A star marks what is bound to the surface.", "method": {"slab": "The slab was cut from the bulk crystal, with 4 atomic layers. The lowest 2 are held at the bulk's places. Its pattern was then repeated in a wider cell. For this record DFT relaxed all but the 54 held atoms of the slab's 108 (Cu₁₀₈), in a periodic cell of 13.08 by 13.08 Å at 120° (1.48 nm²) that is 27.5 Å high.", "dft": "Plane-wave PAW DFT, with a cutoff of 510 eV (around which the plane waves fade out), a 2×2 mesh of k-points shifted from Γ by 0.5 and 0.5 of a step, Gaussian smearing of 0.2 eV and a dipole correction. Each gas is one molecule in a box, at the same cutoff. Structures were converged on r²SCAN+rVV10's own forces, nearly always to 0.04 eV/Å, and to 0.1 unless a doubt says otherwise, by our optimiser, in which a learned potential only chooses the next point. Each energy is then a single point with a search for lower electronic states, magnetic ones included. The values in optB88-vdW, rev-vdW-DF2 and RPBE are such single points on r²SCAN+rVV10's structures, and not those methods' own minima or saddles. RPBE has no dispersion term, so can put a state that dispersion binds, as it does a large adsorbed molecule, far too high.", "form": "Its form is the product of a first reaction on the clean face: scission of its N–H bond. Our rule on r²SCAN+rVV10's rates picked it as the likeliest to last, of the forms that were calculated. The hydrogen that it leaves on the face is taken to go as H₂, with no barrier calculated. The fragment may well go on to lose more, which this layer leaves out.", "search": "Molecules were added one at a time, from 693 starts in all, which the potential PET-MAD (PET-MAD-S 1.6, learned from r²SCAN without spin), with D3(BJ) added, relaxed and ranked. The molecules could change their sites, and evenly spaced starts were tried too. The best were also annealed from 450 K with a second learned potential. At each listed coverage DFT took a few steps from the best few of each search, and relaxed the lowest. A lower packing may exist.", "lower_forms": "In r²SCAN+rVV10, a start from the packing of an inhibitor with other tails found the cell with 7 molecules 0.36 eV lower. DFT relaxed each such form, in which molecules or protons have moved, and perhaps some of the face's own atoms and bonds. The energies below are the lowest forms', but the structures, their other properties and the run times are the first search's."}, "known_errors": ["This method's transition states missed our check against measurements: r²SCAN+rVV10 put 18 of 19, mostly of small molecules on silicon and metals, lower against the gas than experiments do, and was off by 0.38 eV on average (76% of their mean size, or 3.7 decades in a rate at 250 °C), and rev-vdW-DF2 by 0.30 eV (59%). A second check judged r²SCAN+rVV10's mean errors by pass marks that we fixed beforehand. Its measurements are mostly of small molecules, and its desorptions mostly of weakly bound ones, near 200 K. The 55 free-energy barriers to desorption from metals were 22% off, mostly too high, which passes, but is no better than guessing one value for all (rev-vdW-DF2 was 30% off, mostly too low, and misses). Without Au and Ag r²SCAN+rVV10's error is 32%, which would miss. The 31 on bare oxides and graphite were 18% off, which passes (rev-vdW-DF2 was 29% off, and misses). The 20 prefactors of desorption were 1.5 decades off, mostly too high, which only just passes, but is no better than guessing one value for all. The 16 free-energy barriers to a first reaction on metals were 26% off, mostly too low, which misses (rev-vdW-DF2 was 26% off, mostly too low, and misses). The 14 free-energy barriers to a layer's decomposition on metals were 51% off, mostly too high, which misses, and is no better than guessing one value for all (rev-vdW-DF2 was 50% off, and misses). The worst was four times too high, in a perfect layer that left its fragments no free site, and 3 more layers gave no value. The 10 chances that a precursor reacts at a collision were 4.2 decades off, too high in 8, which misses, and is no better than guessing one value for all (rev-vdW-DF2 was 4.0 decades off, too high in 8, and misses). About half of those references are our estimates from the dose that saturates a face, whereas the calculation is for its best site. The 12 chances that H₂ or CH₄ reacts at a collision with a metal were 1.6 decades off, too high in 12, which passes (rev-vdW-DF2 was 1.0 decades off, too high in 10, and passes). The 43 full layers' densities were 27% off, which misses. On metals the outcome was right for 42 of 43 molecules that react on heating, and 18 of 27 that leave whole, which misses. Another 5 of its slowest cases hadn't ended. No rate was checked for a precursor of Mo, Ru or Hf, on a native oxide, or for any precursor on a layer.", "Of 30 random early layers that were searched again, twice as hard and from another seed, 28 (nine on conductors) were compared in r²SCAN+rVV10, as the other two had since been given another form. The full layer's count changed in 10 (36%), by one molecule in seven and by two in three, so its density is rough. At the same coverage the mean energy of adding moved by 0.05 eV on average (4% of its mean size), either way. The first molecule's moved by over 0.1 eV in five, and by 0.69 eV (32%) at most.", "Every molecule takes one form, that of the first on the clean face, and counts only if it lies about as close to the face as that. Later reactions, such as further bonds to the face or cross-links, are left out, as are the barriers to adding each molecule. The cell holds a whole number of molecules, so the density comes in steps of 0.67 per nm². A real layer has disorder and gaps that so small a cell can't show.", "Energies are electronic ones, extrapolated to no smearing, with no zero-point, thermal or entropy terms and no spin–orbit coupling. They hold for this slab and coverage, and the slab's size wasn't varied for this case.", "These are calculated steps on ideal slabs, and no forecast of whether or where a film grows, even where the methods agree. A rule that we built on such steps called 22 of 50 published cases of selective deposition rightly (44%), where always saying “no selectivity” gets 25."], "coverages": {"about": "An energy of adding is the equation's, for each molecule that was added since the row before, and is negative where that is favourable. Heights are those of each molecule's top atom above the clean face's four highest heavy atoms. The hidden share and the widest opening (a circle's diameter) are of the molecules' van der Waals spheres, seen from straight above. The spacing is the mean distance to the nearest molecule's foot. Charges are Bader's, for each molecule's largest fragment. All but the energies are r²SCAN+rVV10's.", "in_order": [{"molecules": 0, "per_nm2": 0.0, "dipole_e_Å": 0.01, "work_function_eV": 4.95}, {"molecules": 1, "per_nm2": 0.7, "energy_of_adding_eV": {"r²SCAN+rVV10": -0.64, "rev-vdW-DF2": -0.21, "optB88-vdW": -0.28, "RPBE": 1.45}, "bonds_to_the_face": {"C–Cu": {"for_each_molecule": 1.0, "mean_Å": 2.31}, "N–Cu": {"for_each_molecule": 2.0, "mean_Å": 2.01}}, "heights_Å": [4.5], "spacing_Å": 13.1, "hidden_share": 0.29, "widest_opening_Å": 7.5, "charge_e": -0.46, "dipole_e_Å": 0.64, "work_function_eV": 4.18}, {"molecules": 2, "per_nm2": 1.3, "bonds_to_the_face": {"C–Cu": {"for_each_molecule": 0.5, "mean_Å": 2.27}, "N–Cu": {"for_each_molecule": 1.5, "mean_Å": 2.01}}, "heights_Å": [4.3, 4.6], "spacing_Å": 3.0, "hidden_share": 0.58, "widest_opening_Å": 6.4, "charge_e": -0.49, "dipole_e_Å": 0.83, "work_function_eV": 3.93}, {"molecules": 3, "per_nm2": 2.0, "bonds_to_the_face": {"N–Cu": {"for_each_molecule": 1.7, "mean_Å": 2.04}, "C–Cu": {"for_each_molecule": 0.3, "mean_Å": 2.33}}, "heights_Å": [4.3, 4.6, 4.6], "spacing_Å": 3.6, "hidden_share": 0.85, "widest_opening_Å": 1.5, "charge_e": -0.52, "dipole_e_Å": 0.98, "work_function_eV": 3.76}, {"molecules": 4, "per_nm2": 2.7, "bonds_to_the_face": {"N–Cu": {"for_each_molecule": 2.0, "mean_Å": 2.03}}, "heights_Å": [4.9, 5.6, 5.6, 6.1], "spacing_Å": 5.7, "hidden_share": 0.96, "widest_opening_Å": 0.8, "charge_e": -0.51, "dipole_e_Å": 1.14, "work_function_eV": 3.57}, {"molecules": 5, "per_nm2": 3.4, "bonds_to_the_face": {"N–Cu": {"for_each_molecule": 2.0, "mean_Å": 2.03}}, "heights_Å": [4.7, 6.5, 6.5, 6.8, 7.0], "spacing_Å": 3.7, "hidden_share": 0.95, "widest_opening_Å": 1.0, "charge_e": -0.51, "dipole_e_Å": 1.12, "work_function_eV": 3.59}, {"molecules": 6, "per_nm2": 4.0, "is": "the full layer", "bonds_to_the_face": {"N–Cu": {"for_each_molecule": 2.0, "mean_Å": 2.02}}, "heights_Å": [6.4, 6.4, 6.4, 7.0, 7.0, 7.0], "spacing_Å": 4.4, "hidden_share": 1.0, "widest_opening_Å": 0.4, "charge_e": -0.5, "dipole_e_Å": 1.32, "work_function_eV": 3.36}, {"molecules": 7, "per_nm2": 4.7, "is": "one more than the full layer", "bonds_to_the_face": {"N–Cu": {"for_each_molecule": 2.0, "mean_Å": 2.03}}, "heights_Å": [7.1, 7.3, 7.3, 7.4, 7.4, 7.5, 7.6], "spacing_Å": 3.6, "hidden_share": 0.99, "widest_opening_Å": 0.6, "charge_e": -0.48, "dipole_e_Å": 1.0, "work_function_eV": 3.73}]}, "full_layer": {"criterion": "By our own criterion the layer is full once further molecules would each gain over 0.5 eV less than the first, on average. That is the least limit that we use.", "per_nm2": 4.0, "count_by_each_method_among_the_listed_coverages": {"r²SCAN+rVV10": 7, "rev-vdW-DF2": 7, "optB88-vdW": 7, "RPBE": 7}}, "values": [{"quantity": "the energy of adding the first molecule", "eV": {"r²SCAN+rVV10": -0.64, "rev-vdW-DF2": -0.21, "optB88-vdW": -0.28, "RPBE": 1.45}, "agreement": "The slab's 3 methods with dispersion agree on the sign, and span 0.43 eV, or 67% of r²SCAN+rVV10's value. RPBE, without dispersion, has the opposite sign to r²SCAN+rVV10."}, {"quantity": "the mean energy of adding a molecule, up to the full layer", "eV": {"r²SCAN+rVV10": -0.53, "rev-vdW-DF2": -0.25, "optB88-vdW": -0.44, "RPBE": 1.42}, "agreement": "The slab's 3 methods with dispersion agree on the sign, and span 0.28 eV, or 53% of r²SCAN+rVV10's value. RPBE, without dispersion, has the opposite sign to r²SCAN+rVV10."}], "notes": ["On a 3×3 mesh of k-points, r²SCAN+rVV10 moves the first molecule's energy by -0.01 eV (2%).", "On a 3×3 mesh of k-points, r²SCAN+rVV10 moves the full layer's mean energy by -0.01 eV (1%)."], "structure": {"about": "The full layer as r²SCAN+rVV10 relaxed it, in Å, without the hydrogens on carbon. The vacuum lies along +z.", "cell_in_the_plane": [[13.08, 0.0], [-6.54, 11.33]], "molecules": ["C -0.41 1.51 18.21; C -0.96 2.22 17.01; C -0.21 3.18 16.32; C -0.73 3.86 15.24; C -2.04 3.63 14.80; N -2.60 4.42 13.77; C -2.79 2.65 15.47; C -2.26 1.97 16.55; H -3.17 5.15 14.21", "C -2.59 5.29 18.21; C -3.14 6.00 17.01; C -2.39 6.95 16.32; C -2.91 7.64 15.24; C -4.22 7.41 14.80; N -4.78 8.20 13.77; C -4.97 6.43 15.47; C -4.44 5.74 16.55; H -5.35 8.92 14.21", "C 1.77 -2.26 18.21; C 1.22 -1.55 17.01; C 1.97 -0.60 16.32; C 1.45 0.08 15.24; C 0.14 -0.14 14.80; N -0.42 0.65 13.77; C -0.61 -1.12 15.47; C -0.07 -1.81 16.55; H -0.99 1.37 14.21", "C 7.00 2.18 17.54; C 5.92 2.60 16.59; C 6.18 3.39 15.47; C 5.15 3.81 14.63; C 3.82 3.42 14.83; N 2.83 3.74 13.90; C 3.56 2.65 15.98; C 4.58 2.26 16.83; H 1.92 3.64 14.33", "C 4.82 5.96 17.54; C 3.74 6.38 16.59; C 4.00 7.16 15.47; C 2.97 7.59 14.63; C 1.64 7.19 14.83; N 0.65 7.52 13.90; C 1.38 6.43 15.98; C 2.40 6.04 16.83; H -0.26 7.42 14.33", "C 9.18 -1.60 17.54; C 8.10 -1.18 16.59; C 8.36 -0.39 15.47; C 7.33 0.04 14.63; C 6.00 -0.36 14.83; N 5.01 -0.04 13.90; C 5.74 -1.13 15.98; C 6.76 -1.52 16.83; H 4.10 -0.14 14.33"], "atoms_of_the_face_that_they_are_bonded_to": "Cu -1.50 5.05 12.23; Cu 2.91 4.98 12.31; Cu 0.68 1.27 12.23; Cu 2.87 2.50 12.24; Cu 5.09 1.20 12.31; Cu 9.41 3.71 12.24; Cu -3.68 8.83 12.23; Cu -1.49 10.05 12.24; Cu 0.73 8.76 12.31; Cu 11.59 -0.07 12.24; Cu 0.69 6.28 12.24; Cu 7.23 7.48 12.24"}, "run_times": ["search for a layer's packing with the learned potential PET-MAD and D3(BJ), 9 runs (124 to 252 atoms): 484 to 1,680 s each on 32 vCPUs (Intel Xeon).", "r²SCAN+rVV10 relaxation, with the learned potential PET-MAD choosing the steps, 3 runs (108 to 188 atoms): 105 to 187 s each on 16 vCPUs (AMD EPYC, Intel Xeon).", "r²SCAN+rVV10 single point, with a search for lower electronic states, 11 runs (108 to 236 atoms): 887 to 2,692 s each on 16 vCPUs (AMD EPYC, Intel Xeon).", "anneals by molecular dynamics, and relaxations with a learned potential, and not DFT, 8 runs (124 to 236 atoms): 151 to 313 s each on one shared H100.", "r²SCAN+rVV10 start of a relaxation, with the learned potential PET-MAD choosing the steps, 40 runs (124 to 236 atoms): 166 to 1,459 s each on 16 vCPUs (AMD EPYC, Intel Xeon).", "r²SCAN+rVV10 relaxation of a molecule in the DFT code, with the learned potential PET-MAD choosing the steps, 2 runs (2 to 17 atoms): 13 to 72 s each on 8 vCPUs (AMD EPYC, Intel Xeon).", "r²SCAN+rVV10 single point of a molecule in the DFT code, with a search for lower electronic states, 2 runs (2 to 17 atoms): 14 to 167 s each on 8 vCPUs (AMD EPYC, Intel Xeon).", "search for a layer's weakest molecule with the learned potential PET-MAD and D3(BJ) (204 atoms): 132 s on 16 vCPUs (Intel Xeon).", "rev-vdW-DF2 single point, with a search for lower electronic states, 9 runs (108 to 220 atoms): 425 to 2,055 s each on 16 vCPUs (AMD EPYC, Intel Xeon).", "optB88-vdW single point, with a search for lower electronic states, 9 runs (108 to 220 atoms): 437 to 2,046 s each on 16 vCPUs (AMD EPYC, Intel Xeon).", "RPBE single point, with a search for lower electronic states, 9 runs (108 to 220 atoms): 563 to 2,815 s each on 16 vCPUs (AMD EPYC, Intel Xeon).", "rev-vdW-DF2 single point of a molecule in the DFT code, with a search for lower electronic states, 2 runs (2 to 17 atoms): 14 to 49 s each on 8 vCPUs (AMD EPYC, Intel Xeon).", "optB88-vdW single point of a molecule in the DFT code, with a search for lower electronic states, 2 runs (2 to 17 atoms): 14 to 47 s each on 8 vCPUs (AMD EPYC, Intel Xeon).", "RPBE single point of a molecule in the DFT code, with a search for lower electronic states, 2 runs (2 to 17 atoms): 7 to 27 s each on 8 vCPUs (AMD EPYC, Intel Xeon).", "r²SCAN+rVV10 single point, with a search for lower electronic states, 3 runs (108 to 204 atoms): 1,117 to 2,111 s each on 32 vCPUs (AMD EPYC, Intel Xeon)."]}